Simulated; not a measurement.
{"formula": "HfMnAs", "space_group": "Pnma", "property": "Bader charges", "method": {"name": "r²SCAN, with Bader's analysis of the density", "program": "our DFT code", "known_error": "In our tests on over 100 crystals, our DFT code's and VASP's mean charges of an element differed by 0.01 e in the median, and by about 0.3 e at most, in perchlorates, where our DFT code's match a calculation with all the electrons."}, "notes": ["A Bader charge is not an oxidation state: in a salt it's usually smaller, and in an alloy it also counts how the atoms share the space.", "Our own script averages the atoms' charges, and gives any maximum of the density on a bond between two like atoms of a non-metal or metalloid to those atoms.", "Electrons between the atoms, as in an electride, count as an atom's unless the density has a maximum there.", "The values leave out spin–orbit coupling.", "The remaining notes are on the crystal's structure and ground state.", "r²SCAN can give a metal moments that are too large, or that the real one lacks, and can choose the wrong order."], "values": {"mean_charges_e": {"Hf": 1.43, "Mn": 0.19, "As": -1.62}, "mean_basin_volumes_Å3": {"Hf": 14.4, "Mn": 13.0, "As": 20.4}}, "structure": {"cell": {"a": 6.587, "b": 3.699, "c": 7.849}, "sites": [["Hf", "4c", 0.039, 0.25, 0.1697], ["Mn", "4c", 0.1365, 0.25, 0.5603], ["As", "4c", 0.2613, 0.25, 0.8668]], "relaxed_in": "r²SCAN", "starting_structure": "a calculated one, made by putting other elements into a structure from the Materials Project or the Crystallography Open Database and relaxing it with the learned potential PET-OMat"}, "ground_state": {"method": "r²SCAN", "program": "our DFT code", "energy_above_hull_meV_per_atom": 5, "magnetic_order": "antiferromagnetic"}, "notes_on_the_results": {"notes": ["The remaining notes are on the crystal's structure and ground state.", "Against the structure on which the magnetic orders were first compared, the lowest one's relaxation shifts atoms by up to 0.05 Å."]}, "run_times": {"this_property": ["Our DFT code, r²SCAN single point with Bader charges (12 atoms, 480 k-points, spin-polarised): 2.4 min on 16 vCPUs (Intel Xeon)."]}}